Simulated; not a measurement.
{"material": "amorphous SiZrO₄ on monolayer WSe₂", "family": "amorphous insulators on monolayer channels", "design": {"channel": "WSe2", "host": "Si", "guest": "Zr", "share": 0.5, "nitrogen": 0}, "what": "one periodic stack of amorphous SiZrO₄ and monolayer WSe₂, with two interfaces", "formula": "W12Zr21H8O88Se24Si21", "method": "A stack is periodic, with one perfect trigonal prismatic sheet of 12 formula units between the two faces of a film of the insulator. The film was melted and quenched alone by the learned potential PET-MAD, with every mass set to 25 u, and four hydrogens on each face, which extra anions balance (two H₂O in an oxide). Restraints kept it within 21 Å, the anions apart, and each hydrogen on an anion near its face. That potential, with D3's dispersion, laid the sheet on the film and set the stack's height. Then r²SCAN+rVV10 relaxed its atoms for up to about eight steps at Γ, and r²SCAN at one other k-point lined up the sheet and the film's middle by the potentials at their atoms. The insulator's edges are medians over 6 cells of the glass alone, which PET-MAD quenched and r²SCAN relaxed. They are from PBE0 with 1/ε∞ of exact exchange, in one snapshot of PET-MAD's zero-point and 300 K vibrations. The sheet is cut from the 2H crystal, as r²SCAN+rVV10 relaxes that. Its edges are the free sheet's in HSE06, each moved as spin–orbit coupling moves r²SCAN's. The code is our DFT code, but for the crystal, the spin–orbit shifts and the glass's ε∞, which are VASP's.", "check_against_measurements": {"summary": "This method failed its check, against 20 barriers for holes by photoemission on MoS₂ and WS₂ of one or more layers. A change of insulator was 1.31 eV off (root mean square), where 0.5 was allowed and predicting no change gives 1.28. The values were 1.0 eV off, and the worst, one each of TiO₂ and ZnO, 2.5 eV. Three changes of channel on silica were 0.95 eV off, against 0.57. Six conduction edges by internal photoemission were from 0.4 eV too low to 1.4 eV too high. These figures are from before hydrogen was tethered to the anions in the melt. The channel's gap, which the barrier for electrons subtracts, is unchecked, as are the density, the permittivity and the bonds.", "properties": {}}, "caveats": ["The barriers rest on the dipoles of the film's faces, which the potential and the assumed amount of hydrogen set, and the standard errors leave that out. The potential feels no long-range field, and nothing keeps a film unpolarised. So a stack's barriers are for the film's middle, between faces whose own can differ by 2 eV. An insulator that is grown on a sheet may meet it quite differently, and its screening of the sheet's gap isn't included.", "A stack has a gap if r²SCAN gives it over 0.3 eV at its one k-point. The others are averaged in, and the mean is unsound if they are the majority.", "By our own rule, a cell is partly crystallised if its cations' strongest Bragg peak is over half a perfect crystal's. Glassy ones have 0.15 to 0.4 of it, and some lie between.", "The hybrid's gaps of these glasses can miss those of real films by about 2 eV either way. Silica's is 9.9 eV against a measured 8.9 (Afanas'ev and Stesmans, 2000).", "The quick quench leaves defects in some films, such as molecules of water, or silicon with under four anions."], "against_photoemission": "This very pair wasn't compared. In the check's SiO₂ on multilayer WSe₂, the insulator's conduction edge over the channel's valence edge is 0.41 eV below one group's measured value. This design may miss by another amount.", "this_stack": {"electron_barrier_ev": 1.498, "hole_barrier_ev": 4.047, "r2scan_gap_at_one_k_point_ev": 2.289}, "mean_of_all_stacks": {"electron_barrier_ev": 1.36, "hole_barrier_ev": 4.186, "percent_with_a_gap": 100.0}, "partly_crystallised": false, "strongest_bragg_peak_of_the_cations": 0.209, "closest_pair_across_without_hydrogen": {"atoms": "Se–O", "angstrom": 3.12}, "hydrogens_on_no_anion": 0, "oxygens_with_two_or_more_hydrogens": 0, "silicons_with_under_four_anions": 0, "quench_ps": 13.8, "structure_from_learned_potential": {"lattice_angstrom": [[11.424, 0.0, 0.0], [-5.712, 9.894, 0.0], [0.0, 0.0, 26.025]], "sites_fractional": [["W", 0.1495, 0.6588, 0.0593], ["Se", 0.8153, 0.3232, 0.9952], ["Se", 0.8157, 0.3237, 0.1232], ["W", 0.316, 0.9904, 0.0596], ["Se", 0.9833, 0.6572, 0.995], ["Se", 0.9827, 0.6577, 0.1231], ["W", 0.1485, 0.156, 0.0585], ["Se", 0.817, 0.8241, 0.9949], ["Se", 0.8158, 0.8233, 0.1227], ["W", 0.3164, 0.4893, 0.0582], ["Se", 0.9819, 0.1561, 0.9947], ["Se", 0.9827, 0.156, 0.1232], ["W", 0.4828, 0.8242, 0.059], ["Se", 0.1473, 0.489, 0.9964], ["Se", 0.1489, 0.4893, 0.1217], ["W", 0.4821, 0.3235, 0.0588], ["Se", 0.1503, 0.9898, 0.995], ["Se", 0.149, 0.9907, 0.1232], ["W", 0.6502, 0.6575, 0.0584], ["Se", 0.3161, 0.3228, 0.9944], ["Se", 0.3143, 0.3229, 0.1217], ["W", 0.8164, 0.9903, 0.0591], ["Se", 0.4831, 0.6577, 0.9946], ["Se", 0.4827, 0.6557, 0.1217], ["W", 0.6494, 0.1569, 0.0594], ["Se", 0.3163, 0.8247, 0.9956], ["Se", 0.3166, 0.8238, 0.1232], ["W", 0.8164, 0.4906, 0.0591], ["Se", 0.4829, 0.1565, 0.9953], ["Se", 0.483, 0.1581, 0.1234], ["W", 0.9833, 0.824, 0.059], ["Se", 0.6498, 0.49, 0.995], ["Se", 0.6489, 0.491, 0.1223], ["W", 0.9801, 0.3208, 0.0592], ["Se", 0.6495, 0.9906, 0.9952], ["Se", 0.6493, 0.9898, 0.123], ["O", 0.6516, 0.9032, 0.741], ["O", 0.0669, 0.7766, 0.7203], ["Si", 0.7596, 0.3824, 0.7207], ["O", 0.0426, 0.816, 0.4084], ["Zr", 0.8134, 0.5872, 0.5672], ["O", 0.5117, 0.7473, 0.8181], ["O", 0.3266, 0.8094, 0.7174], ["O", 0.4693, 0.3938, 0.7625], ["O", 0.1492, 0.6823, 0.792], ["O", 0.9095, 0.133, 0.721], ["Si", 0.2532, 0.5531, 0.374], ["O", 0.575, 0.7004, 0.323], ["O", 0.4628, 0.8133, 0.6096], ["O", 0.1722, 0.0622, 0.5367], ["Si", 0.3325, 0.7545, 0.5708], ["Si", 0.2488, 0.1488, 0.4824], ["O", 0.53, 0.6626, 0.4536], ["O", 0.2847, 0.3822, 0.5811], ["Zr", 0.3701, 0.0608, 0.5802], ["O", 0.2236, 0.5866, 0.5807], ["O", 0.8004, 0.3076, 0.7632], ["Si", 0.008, 0.9666, 0.5495], ["O", 0.0422, 0.3333, 0.6346], ["Si", 0.8003, 0.0235, 0.3642], ["O", 0.2682, 0.8217, 0.259], ["O", 0.4146, 0.2499, 0.6075], ["O", 0.9309, 0.9524, 0.4972], ["Zr", 0.6555, 0.5821, 0.6944], ["O", 0.1182, 0.5776, 0.698], ["O", 0.2533, 0.6369, 0.3243], ["O", 0.3525, 0.4864, 0.3758], ["O", 0.3386, 0.117, 0.28], ["O", 0.9136, 0.4564, 0.5615], ["Zr", 0.002, 0.8291, 0.6515], ["O", 0.2075, 0.9992, 0.6395], ["Zr", 0.909, 0.7384, 0.7795], ["Si", 0.6958, 0.2207, 0.3441], ["Si", 0.5058, 0.0598, 0.8092], ["O", 0.7891, 0.5364, 0.7339], ["O", 0.6262, 0.8092, 0.2288], ["O", 0.964, 0.6459, 0.6281], ["Zr", 0.6293, 0.0139, 0.5702], ["O", 0.8298, 0.1869, 0.5702], ["Zr", 0.0066, 0.4891, 0.637], ["Zr", 0.7408, 0.8272, 0.4745], ["O", 0.0641, 0.0148, 0.7056], ["Si", 0.897, 0.6827, 0.3967], ["O", 0.2542, 0.0324, 0.4483], ["O", 0.7135, 0.0988, 0.3627], ["O", 0.8266, 0.3745, 0.6675], ["O", 0.8948, 0.6363, 0.3374], ["Zr", 0.7501, 0.1137, 0.7698], ["Zr", 0.0255, 0.0928, 0.7714], ["O", 0.5952, 0.3053, 0.7127], ["Zr", 0.5268, 0.4686, 0.5026], ["O", 0.19, 0.2693, 0.7716], ["O", 0.7749, 0.9451, 0.3087], ["O", 0.4825, 0.045, 0.6364], ["O", 0.5766, 0.1696, 0.2999], ["O", 0.5196, 0.8928, 0.3013], ["O", 0.8238, 0.7643, 0.6851], ["O", 0.335, 0.1357, 0.7261], ["Si", 0.6032, 0.7582, 0.7697], ["Zr", 0.3993, 0.9687, 0.3041], ["O", 0.4297, 0.3811, 0.2256], ["O", 0.6704, 0.9056, 0.5252], ["Zr", 0.1451, 0.2646, 0.3793], ["O", 0.9586, 0.1284, 0.3684], ["Si", 0.222, 0.6636, 0.2657], ["O", 0.5609, 0.4347, 0.3307], ["O", 0.6448, 0.2699, 0.3927], ["O", 0.7043, 0.6545, 0.5228], ["O", 0.0667, 0.3602, 0.5278], ["Zr", 0.9111, 0.1397, 0.6404], ["O", 0.232, 0.2478, 0.6687], ["Si", 0.1863, 0.949, 0.3962], ["O", 0.2642, 0.8464, 0.5743], ["Si", 0.3522, 0.3382, 0.6259], ["O", 0.9755, 0.0288, 0.6012], ["O", 0.7043, 0.0231, 0.6456], ["O", 0.831, 0.2952, 0.4804], ["O", 0.0628, 0.5721, 0.2518], ["Si", 0.6215, 0.836, 0.2902], ["O", 0.6873, 0.5438, 0.6229], ["O", 0.5188, 0.0784, 0.5359], ["Zr", 0.5637, 0.5747, 0.3756], ["O", 0.3254, 0.5097, 0.5021], ["O", 0.3811, 0.924, 0.8302], ["O", 0.6699, 0.4174, 0.5244], ["Si", 0.1977, 0.1086, 0.2984], ["O", 0.3909, 0.7599, 0.5127], ["Zr", 0.3317, 0.4314, 0.7346], ["O", 0.393, 0.2614, 0.5044], ["Zr", 0.3272, 0.7278, 0.8269], ["O", 0.9056, 0.6411, 0.8408], ["O", 0.7186, 0.4329, 0.2433], ["O", 0.8872, 0.104, 0.8219], ["O", 0.5131, 0.6396, 0.727], ["Si", 0.9083, 0.3234, 0.5339], ["Si", 0.167, 0.7134, 0.7312], ["Si", 0.2179, 0.1004, 0.6847], ["O", 0.8361, 0.3425, 0.3218], ["O", 0.7691, 0.7061, 0.4067], ["O", 0.7223, 0.7212, 0.7798], ["Si", 0.2158, 0.4542, 0.5501], ["O", 0.4433, 0.4658, 0.6629], ["O", 0.5773, 0.4495, 0.4356], ["O", 0.8774, 0.5619, 0.4357], ["O", 0.1611, 0.0492, 0.3581], ["Zr", 0.8838, 0.5073, 0.285], ["O", 0.9626, 0.814, 0.5706], ["O", 0.0015, 0.9267, 0.8038], ["O", 0.3134, 0.6235, 0.2285], ["O", 0.1813, 0.2186, 0.4499], ["O", 0.2718, 0.5389, 0.7811], ["Zr", 0.7282, 0.381, 0.4533], ["O", 0.7422, 0.9251, 0.4126], ["Si", 0.3891, 0.6559, 0.4708], ["Si", 0.4716, 0.253, 0.7535], ["O", 0.295, 0.9206, 0.3678], ["O", 0.6462, 0.09, 0.8356], ["O", 0.1089, 0.4187, 0.382], ["O", 0.2175, 0.2568, 0.308], ["Zr", 0.5066, 0.9241, 0.6832], ["O", 0.4845, 0.1916, 0.8078], ["O", 0.547, 0.0547, 0.7472], ["O", 0.2638, 0.6494, 0.8931], ["O", 0.3007, 0.6563, 0.423], ["Zr", 0.5304, 0.3255, 0.2715], ["O", 0.0767, 0.0121, 0.2595], ["H", 0.5375, 0.7416, 0.217], ["H", 0.3507, 0.3805, 0.2391], ["H", 0.9866, 0.989, 0.27], ["H", 0.262, 0.56, 0.2018], ["H", 0.2194, 0.5777, 0.9177], ["H", 0.974, 0.6167, 0.8462], ["H", 0.853, 0.0711, 0.8558], ["H", 0.1742, 0.4891, 0.7833]]}, "structure_after_r2scan": {"lattice_angstrom": [[11.424, 0.0, 0.0], [-5.712, 9.894, 0.0], [0.0, 0.0, 26.025]], "sites_fractional": [["W", 0.1236, 0.6398, 0.0577], ["Se", 0.7891, 0.3042, 0.9931], ["Se", 0.7898, 0.3046, 0.122], ["W", 0.2897, 0.9717, 0.0581], ["Se", 0.9568, 0.6382, 0.9932], ["Se", 0.9563, 0.6382, 0.1219], ["W", 0.1225, 0.1376, 0.0573], ["Se", 0.7903, 0.8047, 0.9931], ["Se", 0.7902, 0.8044, 0.1217], ["W", 0.291, 0.4711, 0.0574], ["Se", 0.9556, 0.1369, 0.9931], ["Se", 0.9558, 0.1369, 0.1219], ["W", 0.4561, 0.8048, 0.0577], ["Se", 0.1222, 0.4705, 0.9945], ["Se", 0.1223, 0.4705, 0.1207], ["W", 0.4564, 0.3052, 0.0577], ["Se", 0.1236, 0.9711, 0.9934], ["Se", 0.1224, 0.9713, 0.122], ["W", 0.624, 0.6381, 0.0573], ["Se", 0.2897, 0.3044, 0.9932], ["Se", 0.2885, 0.3038, 0.1215], ["W", 0.7894, 0.9707, 0.0575], ["Se", 0.4572, 0.6386, 0.9932], ["Se", 0.4577, 0.6379, 0.1214], ["W", 0.6232, 0.1385, 0.0576], ["Se", 0.2902, 0.8067, 0.9937], ["Se", 0.2898, 0.805, 0.1222], ["W", 0.7901, 0.4711, 0.0574], ["Se", 0.4559, 0.1379, 0.9937], ["Se", 0.4569, 0.1391, 0.1223], ["W", 0.9564, 0.8047, 0.0574], ["Se", 0.6234, 0.471, 0.9931], ["Se", 0.6238, 0.4719, 0.1216], ["W", 0.9543, 0.3022, 0.0575], ["Se", 0.6223, 0.9712, 0.9934], ["Se", 0.6232, 0.9717, 0.1218], ["O", 0.6574, 0.9068, 0.7396], ["O", 0.0704, 0.7833, 0.7191], ["Si", 0.7654, 0.3888, 0.7208], ["O", 0.0492, 0.8374, 0.4089], ["Zr", 0.8276, 0.596, 0.5642], ["O", 0.5195, 0.7479, 0.8162], ["O", 0.3317, 0.8185, 0.7145], ["O", 0.4715, 0.3924, 0.7667], ["O", 0.157, 0.6951, 0.7909], ["O", 0.9199, 0.1357, 0.7218], ["Si", 0.2597, 0.5499, 0.3754], ["O", 0.5683, 0.7052, 0.3248], ["O", 0.4721, 0.816, 0.6112], ["O", 0.1844, 0.07, 0.5356], ["Si", 0.3424, 0.7577, 0.5722], ["Si", 0.2649, 0.1594, 0.4822], ["O", 0.5378, 0.6658, 0.4543], ["O", 0.2855, 0.3796, 0.5841], ["Zr", 0.3786, 0.0641, 0.5801], ["O", 0.2339, 0.5899, 0.5824], ["O", 0.8098, 0.3144, 0.7623], ["Si", 0.0195, 0.975, 0.5476], ["O", 0.0457, 0.3368, 0.6368], ["Si", 0.809, 0.0312, 0.3643], ["O", 0.2661, 0.8084, 0.2591], ["O", 0.4245, 0.2529, 0.6079], ["O", 0.9385, 0.963, 0.4965], ["Zr", 0.6705, 0.5934, 0.689], ["O", 0.1217, 0.5848, 0.698], ["O", 0.2691, 0.6411, 0.3271], ["O", 0.3603, 0.4844, 0.3775], ["O", 0.3384, 0.1152, 0.2751], ["O", 0.9271, 0.4644, 0.5612], ["Zr", 0.0097, 0.8385, 0.6493], ["O", 0.2181, 0.005, 0.6405], ["Zr", 0.9246, 0.7421, 0.7835], ["Si", 0.6816, 0.2202, 0.3533], ["Si", 0.5161, 0.0619, 0.81], ["O", 0.7973, 0.5451, 0.7324], ["O", 0.6287, 0.8103, 0.2306], ["O", 0.9704, 0.6528, 0.6271], ["Zr", 0.6414, 0.0268, 0.5707], ["O", 0.84, 0.1952, 0.5682], ["Zr", 0.0107, 0.494, 0.6374], ["Zr", 0.7472, 0.8394, 0.4736], ["O", 0.0713, 0.0202, 0.7057], ["Si", 0.9042, 0.7056, 0.3948], ["O", 0.271, 0.0424, 0.4485], ["O", 0.7528, 0.1319, 0.3532], ["O", 0.8291, 0.3813, 0.6666], ["O", 0.8974, 0.6701, 0.3341], ["Zr", 0.76, 0.1196, 0.7686], ["Zr", 0.0359, 0.0958, 0.7734], ["O", 0.6006, 0.3098, 0.7148], ["Zr", 0.5463, 0.4776, 0.4998], ["O", 0.196, 0.2746, 0.7715], ["O", 0.7782, 0.9422, 0.3113], ["O", 0.497, 0.0512, 0.6348], ["O", 0.5696, 0.1751, 0.3076], ["O", 0.5304, 0.9088, 0.3019], ["O", 0.8256, 0.7759, 0.6763], ["O", 0.3412, 0.1359, 0.7289], ["Si", 0.6168, 0.7641, 0.7689], ["Zr", 0.3948, 0.9656, 0.3011], ["O", 0.4386, 0.3962, 0.2265], ["O", 0.6773, 0.9111, 0.5276], ["Zr", 0.1541, 0.2626, 0.378], ["O", 0.9695, 0.1165, 0.3715], ["Si", 0.2146, 0.6499, 0.2701], ["O", 0.5793, 0.446, 0.3288], ["O", 0.6166, 0.2223, 0.408], ["O", 0.7177, 0.6642, 0.5211], ["O", 0.0778, 0.3661, 0.5283], ["Zr", 0.9221, 0.1428, 0.6418], ["O", 0.2457, 0.2535, 0.671], ["Si", 0.1991, 0.9612, 0.3963], ["O", 0.2738, 0.8497, 0.5758], ["Si", 0.3626, 0.3412, 0.6267], ["O", 0.9889, 0.0341, 0.6008], ["O", 0.7171, 0.0338, 0.6463], ["O", 0.8509, 0.3135, 0.4774], ["O", 0.0513, 0.5604, 0.2664], ["Si", 0.6239, 0.8417, 0.2913], ["O", 0.6938, 0.5424, 0.6184], ["O", 0.5243, 0.0807, 0.5351], ["Zr", 0.5707, 0.5798, 0.374], ["O", 0.3388, 0.5126, 0.5054], ["O", 0.3922, 0.9246, 0.8302], ["O", 0.6934, 0.4298, 0.5177], ["Si", 0.2023, 0.1119, 0.2966], ["O", 0.3984, 0.7614, 0.5139], ["Zr", 0.3429, 0.4348, 0.735], ["O", 0.4077, 0.2726, 0.5052], ["Zr", 0.3339, 0.7275, 0.8261], ["O", 0.9036, 0.6441, 0.8456], ["O", 0.7193, 0.4228, 0.244], ["O", 0.8927, 0.1036, 0.8215], ["O", 0.5301, 0.6422, 0.7268], ["Si", 0.9198, 0.3322, 0.5322], ["Si", 0.1733, 0.7232, 0.7299], ["Si", 0.2268, 0.1036, 0.6865], ["O", 0.8045, 0.3781, 0.3476], ["O", 0.7742, 0.7246, 0.4073], ["O", 0.7457, 0.7416, 0.7785], ["Si", 0.2256, 0.4575, 0.5519], ["O", 0.455, 0.4705, 0.6628], ["O", 0.5918, 0.4561, 0.432], ["O", 0.8884, 0.5807, 0.43], ["O", 0.1853, 0.0692, 0.3588], ["Zr", 0.871, 0.5149, 0.2922], ["O", 0.9789, 0.8227, 0.5677], ["O", 0.0227, 0.9322, 0.8045], ["O", 0.2856, 0.5889, 0.2321], ["O", 0.1954, 0.2272, 0.4499], ["O", 0.2792, 0.5499, 0.7752], ["Zr", 0.745, 0.391, 0.445], ["O", 0.7359, 0.942, 0.4145], ["Si", 0.3964, 0.656, 0.4726], ["Si", 0.4779, 0.255, 0.7563], ["O", 0.2963, 0.9196, 0.3663], ["O", 0.6586, 0.0939, 0.835], ["O", 0.1143, 0.4148, 0.3801], ["O", 0.2206, 0.2598, 0.3048], ["Zr", 0.5158, 0.9281, 0.6831], ["O", 0.4931, 0.1925, 0.8098], ["O", 0.5561, 0.0597, 0.7474], ["O", 0.2638, 0.6422, 0.8904], ["O", 0.3009, 0.6476, 0.4261], ["Zr", 0.5308, 0.3278, 0.2698], ["O", 0.0736, 0.0037, 0.2636], ["H", 0.5461, 0.7337, 0.2184], ["H", 0.3607, 0.4062, 0.2325], ["H", 0.9845, 0.9833, 0.2746], ["H", 0.2384, 0.551, 0.2002], ["H", 0.2233, 0.5755, 0.9171], ["H", 0.9604, 0.6194, 0.8644], ["H", 0.8595, 0.0778, 0.8561], ["H", 0.1815, 0.5069, 0.7734]]}, "definitions": "The barrier for holes is the channel's valence edge less the insulator's, and that for electrons is the insulator's conduction edge less the channel's. By our own rule, the glass's valence edge passes over one filled level for every 20 anions, which in oxides usually puts it 0.2 to 0.7 eV under the highest, and with nitrogen can put it further. Its conduction edge passes over up to as many empty levels that are spread over fewer than ten atoms.", "run_times": ["r²SCAN and HSE06 on the channel in our DFT code, 2 runs (3 to 12 atoms): 24 to 45 s each on 16 vCPUs (AMD EPYC, Intel Xeon).", "melt, quench and vibrations of the glass with PET-MAD, 6 runs (108 atoms): 3,154 to 3,234 s each on 4 vCPUs (AMD EPYC).", "r²SCAN relaxation of the glass in our DFT code, 6 runs (108 atoms): 109 to 678 s each on 16 vCPUs (AMD EPYC, Intel Xeon).", "levels of the glass in our DFT code, once with HSE06 and twice with dielectric-dependent PBE0, 6 runs (108 atoms): 219 to 726 s each on 16 vCPUs (AMD EPYC, Intel Xeon).", "melt and quench of the film with PET-MAD, 16 runs (138 atoms): 2,340 to 4,537 s each on 4 vCPUs (AMD EPYC).", "relaxation of the sheet on the film with PET-MAD and D3, 16 runs (174 atoms): 453 to 1,020 s each on 4 vCPUs (AMD EPYC).", "r²SCAN+rVV10 relaxation of the stack in our DFT code, 15 runs (174 atoms): 90 to 253 s each on 16 vCPUs (AMD EPYC, Intel Xeon).", "r²SCAN+rVV10 relaxation of the stack in our DFT code, with no result as it stopped with an error, 2 runs: 234 to 244 s each on 16 vCPUs (AMD EPYC)."]}